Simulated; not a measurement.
{"material": "amorphous SiO₂/largely crystalline HfO₂ with an oxide layer of 50% Hg and 50% La", "family": "dipole layers between amorphous silica and largely crystalline hafnia", "design": {"dopant": "La", "codopant": "Hg", "share": 50}, "added_cations_1e14_per_cm2": {"Hg": 3.63, "La": 3.63}, "method": "Learned potentials made this structure. NEP89 quenched the two films, and PET-MAD relaxed them, and then, with every mass set to 25 u, melted the middle of the stack at 5000 K, held it at 3200 K for 4.5 ps, cooled it to 1400 K in 9 ps and then to 100 K, and relaxed it. r²SCAN at 500 eV (PAW, Γ point, dipole correction) then relaxed it for up to 12 steps, towards 0.12 eV/Å. Atoms tagged 0 stayed where the potentials put them, and those tagged 2 moved as one body. The undoped stacks' and crystalline oxides' values were calculated beforehand in the DFT code, with the same PAW files. A threshold shift is the vacuum step of a blank, which is the same stack with a layer of HfO₂, less this stack's.", "check_against_measurements": "This method missed its check: for six elements, differences between mean shifts were 0.32 V off, where 0.25 was allowed and predicting no change gives 0.44. That supports a large change's direction, and not its size. The other quantities are unchecked. No measured shift was compared for Hg.", "limits": "There is no silicon channel, gate metal or fixed charge, and the layer was put at the interface by hand. The potentials have no explicit long-range electrostatics. PET-MAD's energies favour large dipoles more than r²SCAN's do, so it probably exaggerates differences between layers. The slab's free faces can set its gap. The melt's height is fixed by an assumed volume for each oxide, which the added thickness mostly repeats.", "note": "This is one small glass. Its step scatters from glass to glass by 0.6 to 1.2 V, depending on the layer, so only the mean of many is a prediction. A state's shares are as the DFT code divides it among the atoms, and another division would give other shares.", "zero_of_the_shifts": "The blank only adds HfO₂ to HfO₂, which should shift nothing, yet its vacuum step lies 0.26 ± 0.05 V from that of the stack with no layer, for an unknown cause. So the zero of these shifts is unsure by about that much, and those from the blank were mostly more negative than the measured ones.", "left_out_of_the_mean_because": "the gap was under 0.2 eV", "r2SCAN": {"vacuum_step_hafnia_less_silica_eV": -0.92, "slab_gap_eV": 0.019, "highest_filled_state_shares": {"Si": 0.01, "O": 0.81, "Hf": 0.02, "La": 0.01, "Hg": 0.15}, "lowest_empty_state_shares": {"Si": 0.0, "O": 0.95, "Hf": 0.03, "La": 0.0, "Hg": 0.01}, "threshold_shift_V": -0.476, "largest_force_left_eV_per_angstrom": 0.076, "dopants": {"Hg": {"effective_coordination_number": 1.68, "oxygen_bond_angstrom": 2.075, "share_of_its_oxygens_on_Si": 0.43, "share_of_its_oxygens_on_Hf": 0.43}, "La": {"effective_coordination_number": 5.46, "oxygen_bond_angstrom": 2.43, "share_of_its_oxygens_on_Si": 0.44, "share_of_its_oxygens_on_Hf": 0.5}}, "Si_O_Si_bridges": 43, "oxygens_on_one_Si": 10, "O_O_bonds": 0}, "structure_from_the_learned_potentials": {"cell_angstrom": [10.5, 10.5, 29.0], "elements": "Si O O Si O O O O O O O O O O Si O O O O Si O Si O Si O O O Si O O Si O Si Si O O O O O Si O O Si Si Si Si Si O O O O O O Si Si O O O Si Si Si Si O O O O O O Si Si O O O O Hf O O Hf Hf O O Hf O O O O O Hf Hf O O Hf Hf O O Hf O O O O O Hf O O O Hf Hf Hf O O Hf O O O Hf O O O O O O O O Hf O Hf Hf Hf Hf O O O O O O O O Hf Hf Hf Hf O O O La O La La Hg Hg O O O Hg O La Hg O O O O O", "tags": "100111110011010010000000101011011001100100010100000110010011110011111001221221222221111112221121211121212221121212221122112211212111221212221111111111111111111111", "positions_angstrom": [[5.166, 5.075, 9.742], [6.033, 1.217, 6.165], [3.886, 8.082, 8.481], [1.469, 0.157, 16.814], [0.64, 2.687, 11.184], [10.424, 8.408, 12.565], [10.352, 0.685, 9.486], [6.694, 4.765, 10.295], [4.447, 2.524, 7.892], [1.002, 2.716, 5.128], [4.431, 3.736, 10.255], [4.876, 1.315, 11.259], [8.086, 0.843, 7.851], [1.763, 7.499, 9.692], [3.244, 1.565, 8.422], [6.092, 9.52, 7.697], [2.765, 6.69, 15.645], [9.304, 9.105, 7.9], [6.905, 5.936, 5.894], [1.547, 9.244, 5.732], [5.449, 5.414, 8.144], [9.769, 4.477, 8.361], [0.288, 3.91, 7.261], [2.596, 6.413, 5.855], [4.384, 9.631, 12.795], [10.462, 9.365, 5.453], [8.128, 10.09, 10.088], [6.982, 0.121, 6.868], [2.034, 5.102, 11.006], [0.289, 5.001, 12.669], [2.14, 1.703, 5.743], [8.938, 4.076, 11.435], [2.635, 6.587, 10.78], [4.805, 9.402, 8.668], [7.857, 9.764, 5.799], [8.672, 3.398, 8.943], [2.425, 7.637, 12.039], [8.753, 5.523, 7.671], [1.642, 5.239, 5.257], [3.791, 2.481, 11.042], [5.622, 3.816, 5.993], [9.032, 7.354, 5.836], [8.516, 5.862, 6.107], [7.913, 0.671, 11.275], [4.952, 2.414, 6.341], [0.292, 1.081, 11.039], [9.152, 8.893, 6.265], [4.192, 6.049, 5.836], [2.104, 0.169, 5.191], [2.278, 7.878, 5.15], [9.487, 4.816, 5.246], [2.757, 1.89, 9.91], [1.353, 10.457, 11.628], [5.515, 5.344, 6.508], [2.284, 7.912, 8.232], [5.256, 9.489, 10.224], [2.138, 6.531, 7.41], [2.01, 1.713, 7.379], [9.05, 10.436, 8.812], [1.428, 8.964, 12.445], [0.472, 4.4, 11.16], [7.85, 3.603, 10.322], [3.814, 0.082, 8.259], [1.738, 9.137, 7.336], [0.034, 4.974, 9.673], [9.398, 0.87, 11.978], [4.239, 6.272, 10.412], [6.823, 10.488, 12.237], [5.254, 10.281, 11.67], [0.465, 4.179, 5.671], [3.65, 2.209, 5.394], [3.275, 2.756, 12.53], [7.326, 10.234, 23.805], [2.078, 3.223, 23.822], [4.929, 8.764, 18.954], [2.078, 10.227, 23.81], [4.522, 6.72, 23.872], [1.362, 8.601, 19.483], [5.951, 3.223, 22.331], [9.766, 3.227, 23.868], [7.326, 3.23, 23.799], [0.706, 10.228, 22.339], [9.767, 6.73, 23.862], [7.179, 5.155, 17.621], [0.59, 4.03, 15.229], [8.602, 5.933, 19.649], [5.834, 7.237, 14.499], [6.202, 1.415, 19.344], [7.982, 3.465, 16.84], [2.078, 6.73, 23.821], [4.522, 3.218, 23.866], [0.708, 3.229, 22.348], [6.309, 5.125, 19.385], [9.722, 3.771, 17.857], [10.091, 4.978, 22.053], [4.17, 1.772, 16.982], [2.114, 8.475, 21.859], [4.622, 5.089, 18.388], [7.062, 8.377, 18.339], [6.228, 3.274, 20.179], [7.363, 8.477, 21.854], [8.168, 7.898, 19.864], [10.089, 8.479, 22.047], [2.995, 0.235, 16.235], [2.117, 4.98, 21.866], [8.621, 8.478, 23.436], [3.37, 1.47, 23.444], [10.478, 4.98, 19.56], [3.227, 9.979, 19.516], [7.364, 4.985, 21.85], [2.315, 1.234, 19.817], [4.521, 10.22, 23.869], [0.781, 6.673, 20.236], [9.767, 10.228, 23.862], [8.617, 1.478, 23.433], [7.361, 1.478, 21.847], [3.132, 7.518, 19.086], [5.963, 6.959, 20.183], [10.09, 1.481, 22.049], [4.834, 1.471, 22.047], [5.995, 10.132, 20.245], [9.596, 7.651, 15.281], [4.84, 4.974, 22.056], [3.37, 8.47, 23.444], [0.81, 3.254, 20.191], [7.006, 0.59, 16.481], [8.618, 4.978, 23.436], [1.128, 3.437, 17.03], [5.952, 10.224, 22.336], [7.59, 9.498, 15.539], [4.066, 1.955, 19.028], [8.131, 1.933, 15.524], [2.114, 1.482, 21.859], [4.838, 8.472, 22.054], [7.846, 1.221, 18.264], [7.328, 6.729, 23.815], [8.08, 4.795, 15.3], [0.708, 6.728, 22.344], [5.957, 6.724, 22.341], [3.373, 4.971, 23.449], [3.345, 6.289, 17.559], [4.76, 7.812, 17.157], [0.841, 10.392, 20.279], [6.055, 2.615, 17.266], [0.814, 6.622, 14.399], [9.82, 8.503, 19.18], [9.587, 9.808, 14.391], [4.05, 8.842, 14.935], [1.865, 3.339, 13.82], [8.599, 4.354, 13.436], [1.818, 9.121, 14.016], [0.362, 0.625, 15.766], [5.396, 0.058, 17.791], [5.494, 5.304, 14.052], [7.369, 2.115, 10.76], [7.457, 7.223, 16.246], [5.391, 2.754, 14.151], [5.305, 0.986, 15.303], [1.298, 9.246, 17.548], [3.047, 3.286, 16.375], [1.474, 5.142, 18.019], [1.525, 1.502, 17.893]]}, "structure_after_r2SCAN": {"cell_angstrom": [10.5, 10.5, 29.0], "elements": "Si O O Si O O O O O O O O O O Si O O O O Si O Si O Si O O O Si O O Si O Si Si O O O O O Si O O Si Si Si Si Si O O O O O O Si Si O O O Si Si Si Si O O O O O O Si Si O O O O Hf O O Hf Hf O O Hf O O O O O Hf Hf O O Hf Hf O O Hf O O O O O Hf O O O Hf Hf Hf O O Hf O O O Hf O O O O O O O O Hf O Hf Hf Hf Hf O O O O O O O O Hf Hf Hf Hf O O O La O La La Hg Hg O O O Hg O La Hg O O O O O", "tags": "100111110011010010000000101011011001100100010100000110010011110011111001221221222221111112221121211121212221121212221122112211212111221212221111111111111111111111", "positions_angstrom": [[5.145, 5.088, 9.739], [6.033, 1.217, 6.165], [3.886, 8.082, 8.481], [1.413, 0.571, 16.713], [0.622, 2.749, 11.163], [10.445, 8.464, 12.492], [10.343, 0.732, 9.45], [6.667, 4.765, 10.296], [4.447, 2.524, 7.892], [1.002, 2.716, 5.128], [4.374, 3.776, 10.273], [4.887, 1.379, 11.228], [8.086, 0.843, 7.851], [1.752, 7.516, 9.695], [3.244, 1.565, 8.422], [6.092, 9.52, 7.697], [2.794, 6.999, 15.625], [9.304, 9.105, 7.9], [6.905, 5.936, 5.894], [1.547, 9.244, 5.732], [5.449, 5.414, 8.144], [9.769, 4.477, 8.361], [0.288, 3.91, 7.261], [2.596, 6.413, 5.855], [4.347, 9.73, 12.743], [10.462, 9.365, 5.453], [8.147, 10.096, 10.087], [6.982, 0.121, 6.868], [2.007, 5.155, 11.063], [0.229, 5.11, 12.638], [2.14, 1.703, 5.743], [8.926, 4.116, 11.433], [2.63, 6.627, 10.79], [4.805, 9.402, 8.668], [7.857, 9.764, 5.799], [8.685, 3.4, 8.955], [2.444, 7.71, 12.035], [8.753, 5.523, 7.671], [1.642, 5.239, 5.257], [3.752, 2.503, 11.04], [5.622, 3.816, 5.993], [9.032, 7.354, 5.836], [8.516, 5.862, 6.107], [7.916, 0.7, 11.243], [4.952, 2.414, 6.341], [0.29, 1.146, 10.986], [9.152, 8.893, 6.265], [4.192, 6.049, 5.836], [2.104, 0.169, 5.191], [2.278, 7.878, 5.15], [9.487, 4.816, 5.246], [2.736, 1.898, 9.903], [1.358, 10.523, 11.559], [5.515, 5.344, 6.508], [2.284, 7.912, 8.232], [5.267, 9.516, 10.218], [2.138, 6.531, 7.41], [2.01, 1.713, 7.379], [9.054, 10.442, 8.8], [1.44, 9.05, 12.38], [0.424, 4.451, 11.149], [7.841, 3.63, 10.318], [3.814, 0.082, 8.259], [1.738, 9.137, 7.336], [0.032, 5.019, 9.658], [9.403, 0.918, 11.94], [4.226, 6.295, 10.416], [6.822, 10.533, 12.215], [5.259, 10.345, 11.632], [0.465, 4.179, 5.671], [3.65, 2.209, 5.394], [3.195, 2.713, 12.531], [7.287, 10.74, 23.714], [2.039, 3.729, 23.732], [4.9, 9.25, 18.916], [2.04, 10.734, 23.72], [4.483, 7.226, 23.781], [1.424, 9.092, 19.434], [5.912, 3.729, 22.24], [9.727, 3.733, 23.778], [7.287, 3.736, 23.708], [0.667, 10.734, 22.248], [9.729, 7.236, 23.772], [7.194, 5.488, 17.609], [0.602, 4.292, 15.175], [8.562, 6.415, 19.584], [5.794, 7.507, 14.517], [6.154, 1.904, 19.236], [7.949, 3.763, 16.842], [2.039, 7.236, 23.73], [4.483, 3.724, 23.776], [0.669, 3.735, 22.257], [6.337, 5.589, 19.359], [9.729, 4.234, 17.812], [10.052, 5.484, 21.962], [4.161, 2.158, 16.859], [2.076, 8.982, 21.768], [4.636, 5.524, 18.39], [7.146, 8.885, 18.231], [6.19, 3.74, 20.101], [7.324, 8.983, 21.763], [8.105, 8.371, 19.815], [10.05, 8.985, 21.956], [2.935, 0.643, 16.138], [2.079, 5.486, 21.775], [8.582, 8.984, 23.345], [3.331, 1.976, 23.353], [10.44, 5.418, 19.439], [3.199, 10.443, 19.457], [7.325, 5.492, 21.759], [2.259, 1.739, 19.728], [4.482, 10.726, 23.778], [0.743, 7.18, 20.129], [9.728, 10.734, 23.771], [8.578, 1.984, 23.342], [7.322, 1.985, 21.756], [3.115, 7.96, 19.041], [5.981, 7.488, 20.081], [10.051, 1.987, 21.958], [4.796, 1.977, 21.957], [5.996, 10.617, 20.156], [9.608, 7.852, 15.212], [4.801, 5.48, 21.966], [3.331, 8.976, 23.354], [0.807, 3.726, 20.088], [6.994, 0.907, 16.371], [8.579, 5.484, 23.345], [1.136, 3.852, 16.998], [5.913, 10.73, 22.246], [7.654, 9.811, 15.493], [4.014, 2.379, 18.918], [8.046, 2.304, 15.436], [2.075, 1.989, 21.768], [4.799, 8.978, 21.963], [7.822, 1.792, 18.139], [7.289, 7.235, 23.724], [8.055, 5.091, 15.258], [0.67, 7.235, 22.254], [5.918, 7.23, 22.251], [3.334, 5.477, 23.358], [3.336, 6.66, 17.54], [4.747, 8.226, 17.167], [0.81, 10.881, 20.183], [5.98, 3.025, 17.16], [0.826, 6.787, 14.329], [9.865, 8.848, 19.126], [9.622, 9.989, 14.278], [3.989, 9.137, 14.906], [1.825, 3.416, 13.798], [8.55, 4.516, 13.414], [1.764, 9.283, 13.961], [0.309, 0.93, 15.629], [5.386, 0.48, 17.723], [5.479, 5.599, 13.909], [7.366, 2.14, 10.744], [7.48, 7.497, 16.142], [5.43, 3.026, 13.966], [5.302, 1.286, 15.219], [1.269, 9.679, 17.502], [3.043, 3.72, 16.377], [1.465, 5.602, 17.97], [1.427, 1.906, 17.796]]}, "run_times": ["melt and quench of 2 cells with the learned potential PET-MAD, 64 runs (162 atoms): 2,483 to 5,645 s each on 4 vCPUs (AMD EPYC, Intel Xeon).", "r²SCAN relaxation, 117 runs (162 atoms): 129 to 1,489 s each on 16 vCPUs (AMD EPYC, Intel Xeon).", "HSE06 single point, 3 runs (162 atoms): 426 to 849 s each on 16 vCPUs (AMD EPYC, Intel Xeon)."]}